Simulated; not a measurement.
{"material": "Ca(001) on TaB(111) (CrB structure)", "family": "metal films on borides", "design": {"metal": "Ca(001)", "substrate": "TaB(111)"}, "interface": "Ca(001) on TaB(111) (CrB structure)", "metal_structure": "fcc", "model": "A clean film on a clean face, at 0 K. It is strained to a common cell with at least six of its atoms to a layer, and never to a smaller one or a multiple of that, even where the two lattices match, so it usually meets the face at many different sites. The work of adhesion is the work to part them, or twice the metal's surface energy if that is less. The contact angle follows from it by the Young–Dupré equation.", "method": "r²SCAN+rVV10 with PAW at 450 eV, in the DFT code. The learned potential PET-MAD searched for the face's reconstruction and the film's placing, and DFT relaxed the lowest that it found, with the ceramic's lower half held and the film's outer layers rigid. There is no dipole correction. Each material's crystal and surface energy, and an insulator's band edges, were calculated once beforehand, and aren't among this design's timed runs.", "check_against_measurements": {"summary": "The work of adhesion was compared with published wetting, mostly read at second hand (Samsonov 1973, Passerone 2006 and 2007, and others). Nearly all is of liquid drops, whose works were divided by 0.78, the median ratio of the liquids' measured tensions to the calculated surface energies. On 18 pairs, changes were 1.21 J/m² off, against 1.36 for predicting none. All 18 were calculated to wet fully, though 13 were measured at over 90°, perhaps on oxidised faces. Each value is then twice the metal's surface energy, whatever the substrate. With one disputed pair, Cu on TiB₂, the method is no better than predicting no change. The height is unchecked. Those pairs are all on TiB₂, ZrB₂ and HfB₂, so the other borides are unchecked, as are films of Sb, Bi and compounds.", "properties": {"work of adhesion": {"bar": "missed, with an error in a change of 1.21 J/m² where at most 0.45 was allowed, and 55% of signs right where 80% were needed", "least_change_taken_as_resolved": "1.3 J/m²"}}}, "caution": "Some of these results are doubtful; see the notes after them.", "work_of_adhesion_J_per_m2": 1.1, "work_to_part_J_per_m2": 2.04, "work_to_part_before_sides_relax_J_per_m2": 2.25, "work_to_part_by_PET_MAD_J_per_m2": 1.98, "given_back_as_sides_relax_J_per_m2": {"film": 0.18, "ceramic": 0.03}, "contact_angle_degrees": 0, "metal_surface_energy_J_per_m2": 0.55, "ceramic_surface_energy_mean_of_both_faces_J_per_m2": 3.65, "first_layer_above_highest_ceramic_atom_angstrom": 2.25, "first_layer_to_nearest_ceramic_atom": {"Ca–B": {"least_angstrom": 2.64, "mean_angstrom": 2.77, "film_atoms": 8, "film_atoms_near_the_least": 8, "near_means_within_angstrom": 0.35}, "Ca–Ta": {"least_angstrom": 3.02, "mean_angstrom": 3.19, "film_atoms": 8, "film_atoms_near_the_least": 8, "near_means_within_angstrom": 0.35}}, "in_the_top_angstrom_of_a_cell_of_the_bare_face": "2 B and 2 Ta", "area_angstrom2": 122.1, "film_principal_strains": [0.0128, -0.0212], "angle_as_laid_between_film_shortest_in_plane_bond_and_face_shortest_repeat_degrees": 8.3, "k_mesh": [5, 1, 1], "crystals": ["TaB is indexed in Cmcm, with a = 3.272 Å, b = 8.666 Å, c = 3.150 Å, as DFT relaxed it. It started from the Crystallography Open Database's entry 2310099, which PET-MAD relaxed first."], "structure_relaxed_by_PET_MAD": {"cell_angstrom": [[-3.476, 4.393, 0.0], [-17.363, -13.178, 0.0], [0.0, 0.0, 29.235]], "elements": ["B", "B", "B", "B", "B", "B", "Ta", "Ta", "Ta", "Ta", "Ta", "Ta", "Ta", "Ta", "Ta", "Ta", "Ta", "Ta", "B", "B", "B", "B", "B", "B", "B", "B", "B", "B", "B", "B", "Ta", "Ta", "Ta", "Ta", "Ta", "Ta", "Ta", "Ta", "Ta", "Ta", "Ta", "Ta", "B", "B", "B", "B", "B", "B", "B", "B", "B", "B", "B", "B", "Ta", "Ta", "Ta", "Ta", "Ta", "Ta", "Ta", "Ta", "Ta", "Ta", "Ta", "Ta", "B", "B", "B", "B", "B", "B", "B", "B", "B", "B", "B", "B", "Ta", "Ta", "Ta", "Ta", "Ta", "Ta", "Ta", "Ta", "Ta", "Ta", "Ta", "Ta", "B", "B", "B", "B", "B", "B", "Ca", "Ca", "Ca", "Ca", "Ca", "Ca", "Ca", "Ca", "Ca", "Ca", "Ca", "Ca", "Ca", "Ca", "Ca", "Ca", "Ca", "Ca", "Ca", "Ca", "Ca", "Ca", "Ca", "Ca", "Ca", "Ca", "Ca", "Ca", "Ca", "Ca", "Ca", "Ca"], "positions_angstrom": [[-14.988, -4.854, 5.5], [-16.144, -9.247, 5.5], [-9.2, -0.462, 5.5], [-10.356, -4.854, 5.5], [-3.413, 3.931, 5.5], [-4.569, -0.462, 5.5], [-11.56, -6.908, 5.654], [-16.192, -6.908, 5.654], [-5.772, -2.515, 5.654], [-10.404, -2.515, 5.654], [-17.347, -11.3, 5.654], [-4.616, 1.878, 5.654], [-13.857, -8.632, 6.122], [-18.489, -8.632, 6.122], [-8.069, -4.24, 6.122], [-12.701, -4.24, 6.122], [-2.282, 0.153, 6.122], [-6.914, 0.153, 6.122], [-13.951, -6.254, 6.036], [-15.106, -10.647, 6.036], [-8.163, -1.862, 6.036], [-9.319, -6.254, 6.036], [-2.376, 2.531, 6.036], [-3.531, -1.862, 6.036], [-14.965, -7.149, 7.627], [-16.121, -11.541, 7.627], [-9.178, -2.756, 7.627], [-10.334, -7.149, 7.627], [-3.39, 1.636, 7.627], [-4.546, -2.756, 7.627], [-15.07, -4.769, 7.821], [-16.226, -9.162, 7.821], [-9.282, -0.377, 7.821], [-10.438, -4.769, 7.821], [-3.495, 4.016, 7.821], [-4.65, -0.377, 7.821], [-12.715, -6.524, 8.265], [-17.346, -6.524, 8.265], [-6.927, -2.131, 8.265], [-11.559, -2.131, 8.265], [-18.502, -10.916, 8.265], [-5.771, 2.262, 8.265], [-13.985, -8.538, 8.452], [-18.617, -8.538, 8.452], [-8.198, -4.145, 8.452], [-12.829, -4.145, 8.452], [-2.41, 0.248, 8.452], [-7.042, 0.248, 8.452], [-13.806, -5.031, 9.849], [-14.963, -9.427, 9.866], [-8.016, -0.638, 9.845], [-9.169, -5.028, 9.846], [-19.593, -9.422, 9.849], [-3.386, -0.638, 9.836], [-15.069, -7.049, 10.036], [-16.229, -11.439, 10.034], [-9.276, -2.653, 10.032], [-10.432, -7.046, 10.029], [-3.496, 1.74, 10.029], [-4.647, -2.654, 10.029], [-12.72, -8.797, 10.46], [-17.345, -8.802, 10.447], [-6.923, -4.401, 10.441], [-11.557, -4.402, 10.446], [-1.145, -0.009, 10.46], [-5.77, -0.008, 10.439], [-12.827, -6.416, 10.643], [-17.454, -6.416, 10.645], [-7.028, -2.026, 10.648], [-11.661, -2.026, 10.647], [-18.612, -10.816, 10.648], [-5.872, 2.362, 10.644], [-13.785, -7.297, 12.178], [-18.439, -7.311, 12.2], [-8.004, -2.919, 12.174], [-12.63, -2.911, 12.164], [-2.25, 1.462, 12.164], [-6.861, 1.463, 12.159], [-13.906, -4.928, 12.204], [-15.053, -9.338, 12.247], [-8.125, -0.553, 12.2], [-9.27, -4.934, 12.208], [-19.702, -9.346, 12.182], [-3.51, -0.564, 12.161], [-11.524, -6.678, 12.567], [-16.174, -6.702, 12.609], [-5.766, -2.267, 12.613], [-10.385, -2.278, 12.595], [-17.377, -11.072, 12.641], [-4.64, 2.139, 12.638], [-12.75, -8.696, 12.813], [-17.403, -8.704, 12.763], [-6.952, -4.31, 12.751], [-11.592, -4.314, 12.779], [-1.186, 0.094, 12.828], [-5.798, 0.087, 12.755], [-3.602, -3.408, 14.896], [-2.938, 0.647, 14.926], [-9.105, -7.185, 14.871], [-8.022, -3.133, 14.89], [-13.154, -9.885, 15.363], [-13.345, -6.615, 14.922], [-16.931, -13.199, 15.206], [-16.773, -9.207, 15.267], [-5.807, -1.288, 18.011], [-1.875, -1.772, 18.088], [-10.372, -4.619, 17.981], [-6.337, -5.168, 17.986], [-14.701, -7.805, 18.288], [-10.82, -8.42, 18.163], [-18.861, -11.076, 18.191], [-15.061, -11.62, 18.26], [-4.187, -3.443, 20.961], [-3.754, 0.401, 20.961], [-8.527, -6.737, 20.961], [-8.095, -2.894, 20.961], [-12.868, -10.032, 20.961], [-12.436, -6.188, 20.961], [-17.209, -13.326, 20.961], [-16.776, -9.483, 20.961], [-5.925, -1.246, 23.735], [-2.016, -1.796, 23.735], [-10.265, -4.541, 23.735], [-6.357, -5.09, 23.735], [-14.606, -7.835, 23.735], [-10.698, -8.384, 23.735], [-18.946, -11.13, 23.735], [-15.038, -11.679, 23.735]]}, "structure_relaxed_by_DFT": {"cell_angstrom": [[-3.476, 4.393, 0.0], [-17.363, -13.178, 0.0], [0.0, 0.0, 29.235]], "elements": ["B", "B", "B", "B", "B", "B", "Ta", "Ta", "Ta", "Ta", "Ta", "Ta", "Ta", "Ta", "Ta", "Ta", "Ta", "Ta", "B", "B", "B", "B", "B", "B", "B", "B", "B", "B", "B", "B", "Ta", "Ta", "Ta", "Ta", "Ta", "Ta", "Ta", "Ta", "Ta", "Ta", "Ta", "Ta", "B", "B", "B", "B", "B", "B", "B", "B", "B", "B", "B", "B", "Ta", "Ta", "Ta", "Ta", "Ta", "Ta", "Ta", "Ta", "Ta", "Ta", "Ta", "Ta", "B", "B", "B", "B", "B", "B", "B", "B", "B", "B", "B", "B", "Ta", "Ta", "Ta", "Ta", "Ta", "Ta", "Ta", "Ta", "Ta", "Ta", "Ta", "Ta", "B", "B", "B", "B", "B", "B", "Ca", "Ca", "Ca", "Ca", "Ca", "Ca", "Ca", "Ca", "Ca", "Ca", "Ca", "Ca", "Ca", "Ca", "Ca", "Ca", "Ca", "Ca", "Ca", "Ca", "Ca", "Ca", "Ca", "Ca", "Ca", "Ca", "Ca", "Ca", "Ca", "Ca", "Ca", "Ca"], "positions_angstrom": [[-14.988, -4.854, 5.5], [-16.144, -9.247, 5.5], [-9.2, -0.462, 5.5], [-10.356, -4.854, 5.5], [-3.413, 3.931, 5.5], [-4.569, -0.462, 5.5], [-11.56, -6.908, 5.654], [-16.192, -6.908, 5.654], [-5.772, -2.515, 5.654], [-10.404, -2.515, 5.654], [-17.347, -11.3, 5.654], [-4.616, 1.878, 5.654], [-13.857, -8.632, 6.122], [-18.489, -8.632, 6.122], [-8.069, -4.24, 6.122], [-12.701, -4.24, 6.122], [-2.282, 0.153, 6.122], [-6.914, 0.153, 6.122], [-13.951, -6.254, 6.036], [-15.106, -10.647, 6.036], [-8.163, -1.862, 6.036], [-9.319, -6.254, 6.036], [-2.376, 2.531, 6.036], [-3.531, -1.862, 6.036], [-14.965, -7.149, 7.627], [-16.121, -11.541, 7.627], [-9.178, -2.756, 7.627], [-10.334, -7.149, 7.627], [-3.39, 1.636, 7.627], [-4.546, -2.756, 7.627], [-15.07, -4.769, 7.821], [-16.226, -9.162, 7.821], [-9.282, -0.377, 7.821], [-10.438, -4.769, 7.821], [-3.495, 4.016, 7.821], [-4.65, -0.377, 7.821], [-12.715, -6.524, 8.265], [-17.346, -6.524, 8.265], [-6.927, -2.131, 8.265], [-11.559, -2.131, 8.265], [-18.502, -10.916, 8.265], [-5.771, 2.262, 8.265], [-13.985, -8.538, 8.452], [-18.617, -8.538, 8.452], [-8.198, -4.145, 8.452], [-12.829, -4.145, 8.452], [-2.41, 0.248, 8.452], [-7.042, 0.248, 8.452], [-13.809, -5.032, 9.84], [-14.975, -9.425, 9.858], [-8.019, -0.64, 9.836], [-9.172, -5.031, 9.839], [-19.602, -9.425, 9.834], [-3.39, -0.64, 9.824], [-15.082, -7.044, 10.041], [-16.242, -11.435, 10.032], [-9.289, -2.648, 10.034], [-10.445, -7.042, 10.032], [-3.51, 1.744, 10.027], [-4.661, -2.65, 10.03], [-12.734, -8.785, 10.469], [-17.36, -8.79, 10.455], [-6.93, -4.388, 10.448], [-11.565, -4.388, 10.452], [-1.155, 0.003, 10.462], [-5.781, 0.001, 10.448], [-12.832, -6.41, 10.648], [-17.469, -6.413, 10.65], [-7.032, -2.02, 10.653], [-11.666, -2.018, 10.655], [-18.617, -10.81, 10.638], [-5.877, 2.368, 10.641], [-13.811, -7.306, 12.216], [-18.482, -7.326, 12.197], [-8.029, -2.923, 12.186], [-12.65, -2.923, 12.18], [-2.286, 1.449, 12.202], [-6.892, 1.459, 12.185], [-13.924, -4.932, 12.18], [-15.081, -9.338, 12.217], [-8.133, -0.55, 12.171], [-9.28, -4.934, 12.183], [-19.727, -9.355, 12.15], [-3.522, -0.564, 12.133], [-11.548, -6.666, 12.581], [-16.222, -6.689, 12.619], [-5.792, -2.257, 12.643], [-10.408, -2.26, 12.622], [-17.416, -11.054, 12.651], [-4.669, 2.144, 12.648], [-12.785, -8.697, 12.816], [-17.438, -8.711, 12.765], [-6.974, -4.305, 12.76], [-11.621, -4.313, 12.79], [-1.215, 0.092, 12.805], [-5.816, 0.091, 12.759], [-3.573, -3.402, 14.911], [-2.961, 0.652, 14.936], [-9.122, -7.225, 14.895], [-8.057, -3.158, 14.906], [-13.172, -9.828, 15.42], [-13.406, -6.55, 14.956], [-16.929, -13.239, 15.194], [-16.783, -9.19, 15.317], [-5.79, -1.321, 17.91], [-1.848, -1.785, 18.005], [-10.376, -4.606, 17.928], [-6.328, -5.189, 17.881], [-14.714, -7.779, 18.248], [-10.835, -8.388, 18.131], [-18.848, -11.082, 18.134], [-15.077, -11.618, 18.223], [-4.188, -3.44, 20.904], [-3.756, 0.404, 20.904], [-8.529, -6.734, 20.904], [-8.096, -2.89, 20.904], [-12.869, -10.028, 20.904], [-12.437, -6.185, 20.904], [-17.21, -13.323, 20.904], [-16.778, -9.479, 20.904], [-5.926, -1.243, 23.678], [-2.018, -1.792, 23.678], [-10.266, -4.538, 23.678], [-6.358, -5.087, 23.678], [-14.607, -7.832, 23.678], [-10.699, -8.381, 23.678], [-18.948, -11.127, 23.678], [-15.04, -11.676, 23.678]]}, "work_of_adhesion_is_capped": "The calculated work to part is larger than the metal's own work of cohesion, so the work of adhesion is the latter. The work to part is the interface's, and a margin of under about 0.1 J/m² doesn't settle which would break first.", "notes_on_the_results": {"warnings": ["The first layer's atoms have moved sideways against one another by 0.6 Å in rms, so that layer has turned or rearranged under the rest of the film, and the results are for that structure. In PET-MAD this placing takes 1.98 J/m² to part, against a median of 1.98 for all 16."]}, "run_times": ["search of a film's placings with PET-MAD (128 atoms): 58 s on 16 vCPUs (AMD EPYC).", "r²SCAN+rVV10 relaxation of a slab, 5 runs (32 to 128 atoms): 30 to 412 s each on 16 vCPUs (Intel Xeon)."]}